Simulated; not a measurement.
{"material": "amorphous SiO₂/largely crystalline HfO₂ with an oxide layer of V, at 10.9×10¹⁴ cations/cm²", "family": "thinner and thicker dipole layers between amorphous silica and largely crystalline hafnia", "design": {"dopant": "V", "codopant": null, "share": 50, "cations": 12}, "added_cations_1e14_per_cm2": {"V": 10.88}, "method": "Learned potentials made this structure. NEP89 quenched the two films, and PET-MAD relaxed them, and then, with every mass set to 25 u, melted the middle of the stack at 5000 K, held it at 3200 K for 4.5 ps, cooled it to 1400 K in 9 ps and then to 100 K, and relaxed it. r²SCAN at 500 eV (PAW, Γ point, dipole correction) then relaxed it for up to 12 steps, towards 0.12 eV/Å. Atoms tagged 0 stayed where the potentials put them, and those tagged 2 moved as one body. The undoped stacks' and crystalline oxides' values were calculated beforehand in the DFT code, with the same PAW files. A threshold shift is the vacuum step of a blank, which is the same stack with a layer of HfO₂, less this stack's. Each film's order is measured by the strongest Bragg peak of its outermost 12 cations, which is 1 in a perfect crystal. With only that many atoms, even a glass has a sizeable peak by chance. They are mostly atoms that are held during the melt, so either film can be less ordered nearer the layer. A cell counts only if a chain of bonds to oxygen joins the silica to the hafnia. By our own rule, a bond is within 1.25 times the sum of two covalent radii, or 3.1 Å for Ag, Cd, Hg, Tl, Pb, Bi and Po. This test wasn't applied to the blank's cells, or to those of the check against measurements. The blank's layer has as many cations as this one. What HSE06 adds to the blank is taken from a blank with eight.", "check_against_measurements": "At this dose the method failed its check. With La, Al and Y, mean shifts from the blank were 0.37 V off, where predicting no shift gives 0.29, though the three came out in the measured order. From the stack with no layer, which wasn't the check's zero, they were 0.20 V off. The measured values were interpolated or scaled from other doses, and the other elements and quantities are unchecked at this one. No measured shift was compared for V.", "limits": "There is no silicon channel, gate metal or fixed charge, and the layer was put at the interface by hand. The potentials have no explicit long-range electrostatics. PET-MAD's energies favour large dipoles more than r²SCAN's do, so it probably exaggerates differences between layers. The slab's free faces can set its gap. The melt's height is fixed by an assumed volume for each oxide, which the added thickness mostly repeats.", "zero_of_the_shifts": "The blank only adds HfO₂ to HfO₂, which should shift nothing, yet its vacuum step lies 0.41 ± 0.05 V from that of the stack with no layer, for an unknown cause. So the zero of these shifts is unsure by about that much, and those from the blank were mostly more negative than the measured ones.", "threshold_shift_of_all_cells_V": {"mean": -0.652, "standard_error": 0.079, "cells": 111, "mean_from_the_stack_with_no_layer": -0.259}, "r2SCAN": {"vacuum_step_hafnia_less_silica_eV": -1.306, "slab_gap_eV": 1.906, "highest_filled_state_shares": {"O": 0.94, "Si": 0.0, "Hf": 0.05, "V": 0.02}, "lowest_empty_state_shares": {"O": 0.24, "Si": 0.02, "Hf": 0.0, "V": 0.74}, "threshold_shift_V": -0.577, "largest_force_left_eV_per_angstrom": 0.173, "dopants": {"V": {"effective_coordination_number": 3.9, "oxygen_bond_angstrom": 1.722, "share_of_its_oxygens_on_Si": 0.29, "share_of_its_oxygens_on_Hf": 0.49}}, "strongest_Bragg_peak_of_the_outermost": {"Hf": 0.91, "Si": 0.56}, "fewest_bonds_to_cut_to_part_the_films": 6, "Si_O_Si_bridges": 40, "oxygens_on_one_Si": 16, "O_O_bonds": 0}, "structure_from_the_learned_potentials": {"cell_angstrom": [10.5, 10.5, 32.0], "elements": "O O O Si O O O Si Si Si O O O O Si O O O O O O O O O O Si Si O O O Si Si O Si O O Si O O O Si Si Si O Si O O Si O O O O O O O O Si O Si O O Si Si O Si O Si Si O Si O O O Hf O O Hf O O Hf O O O Hf O O Hf Hf Hf O O Hf Hf O O O Hf Hf O O O O O O O Hf O Hf Hf Hf O O O O O O O Hf O O Hf O O Hf O Hf O O O Hf Hf O Hf O O O O O O O O Hf Hf O V O V O V V O O O O O O O O O V O O O O O V O O O O V V V O O O O V O V O O O V O O", "tags": "100111011010110110000010100110101110001000001010011100100010110000110111221221111112122221112211212222122111121212221111221121111111212112222121111111111111111111111111111111111111111111", "positions_angstrom": [[6.502, 0.756, 14.382], [8.244, 7.063, 5.252], [1.873, 1.411, 7.071], [3.872, 5.708, 10.954], [9.687, 8.246, 13.894], [2.538, 6.214, 10.182], [1.326, 9.439, 7.34], [6.805, 6.461, 10.83], [0.057, 3.049, 9.494], [7.905, 9.722, 8.547], [4.436, 3.057, 15.181], [9.821, 8.393, 6.53], [7.596, 7.846, 11.111], [2.214, 4.133, 14.044], [4.308, 3.884, 6.46], [0.815, 0.268, 11.512], [3.981, 4.121, 10.6], [9.495, 9.501, 8.877], [7.973, 9.884, 5.336], [5.726, 4.216, 5.737], [7.394, 2.097, 5.604], [3.8, 10.243, 7.565], [9.598, 1.526, 13.205], [7.485, 3.846, 7.653], [7.403, 5.775, 9.503], [7.238, 3.66, 6.041], [0.405, 1.994, 6.82], [9.963, 2.233, 10.765], [7.027, 5.63, 12.198], [1.698, 5.361, 7.807], [7.371, 9.442, 11.282], [2.68, 9.256, 8.188], [1.705, 3.342, 9.467], [1.866, 9.56, 11.336], [8.706, 10.311, 11.595], [7.784, 0.582, 7.666], [1.443, 4.853, 6.276], [3.001, 4.612, 5.766], [3.637, 5.909, 12.541], [8.394, 4.509, 5.262], [8.338, 4.94, 8.511], [3.43, 1.327, 7.461], [1.965, 6.646, 8.746], [0.536, 7.417, 8.803], [7.364, 1.166, 15.687], [4.382, 4.26, 8.064], [9.579, 4.342, 9.418], [0.031, 8.687, 7.933], [7.431, 8.528, 7.509], [2.355, 9.514, 9.789], [1.41, 9.401, 14.321], [6.202, 9.648, 12.367], [0.649, 3.451, 6.184], [0.347, 5.81, 5.473], [6.926, 9.906, 9.797], [4.195, 2.248, 6.373], [9.213, 5.822, 5.788], [9.158, 5.789, 7.415], [5.068, 4.426, 15.735], [9.852, 1.128, 5.94], [1.066, 8.241, 11.932], [9.879, 0.931, 11.71], [8.248, 0.815, 6.113], [3.086, 7.684, 8.127], [8.273, 8.459, 6.093], [10.147, 2.132, 8.216], [0.777, 8.126, 13.536], [3.396, 3.447, 9.251], [3.798, 1.894, 8.933], [6.009, 9.781, 13.966], [2.666, 0.44, 16.043], [5.196, 6.568, 10.59], [9.24, 1.022, 24.472], [5.317, 9.858, 25.173], [0.531, 1.737, 22.55], [4.043, 2.716, 26.371], [5.516, 6.179, 24.86], [2.782, 1.414, 13.764], [9.497, 7.62, 18.972], [2.357, 0.698, 22.043], [9.978, 9.65, 20.208], [9.554, 7.903, 23.945], [4.5, 10.424, 18.701], [2.936, 7.741, 26.117], [6.737, 4.64, 21.716], [1.148, 4.392, 24.678], [5.41, 2.646, 24.83], [7.87, 0.979, 26.009], [0.479, 6.388, 24.66], [8.966, 4.562, 20.269], [5.009, 6.374, 22.649], [6.39, 0.78, 22.203], [2.696, 4.395, 25.98], [3.497, 9.696, 26.566], [9.072, 3.908, 24.163], [0.24, 4.463, 22.066], [0.078, 2.59, 24.937], [2.418, 0.197, 18.146], [6.116, 8.127, 25.662], [6.965, 5.966, 26.358], [3.902, 4.299, 24.335], [6.431, 4.364, 24.453], [4.7, 3.484, 19.959], [8.83, 9.5, 25.971], [1.242, 8.336, 25.208], [10.457, 7.993, 21.479], [1.346, 7.346, 20.218], [2.633, 2.437, 15.657], [8.485, 4.012, 22.176], [8.091, 7.6, 25.532], [9.054, 4.153, 13.428], [9.239, 2.649, 26.49], [8.116, 2.074, 22.121], [1.565, 2.725, 26.543], [1.667, 6.15, 26.421], [1.22, 0.733, 25.002], [9.225, 5.183, 18.041], [7.118, 8.112, 22.229], [5.432, 2.501, 22.746], [7.269, 6.896, 23.838], [10.328, 9.829, 24.409], [3.97, 7.769, 24.459], [0.575, 2.414, 15.111], [3.383, 4.111, 18.528], [6.254, 0.036, 26.748], [4.801, 4.28, 21.972], [5.857, 9.383, 23.172], [2.947, 5.378, 21.598], [10.235, 3.072, 17.593], [3.251, 7.505, 22.426], [9.612, 0.781, 21.484], [8.253, 10.243, 18.307], [8.002, 4.292, 25.856], [6.307, 8.795, 20.483], [6.533, 0.917, 24.444], [1.269, 7.006, 22.835], [0.29, 9.77, 22.466], [6.764, 2.731, 26.339], [9.395, 6.025, 25.868], [3.92, 0.919, 24.495], [4.121, 6.007, 26.379], [5.656, 1.932, 18.665], [2.796, 1.115, 26.141], [4.44, 0.301, 21.45], [9.056, 3.32, 18.899], [8.704, 6.997, 21.332], [8.562, 6.244, 19.41], [2.525, 8.658, 17.972], [8.652, 8.873, 15.197], [9.63, 2.78, 14.388], [7.032, 6.428, 19.099], [4.5, 9.565, 14.483], [2.016, 4.092, 16.868], [6.969, 8.647, 14.709], [0.987, 6.391, 17.556], [8.13, 9.919, 22.2], [1.458, 6.77, 14.118], [6.62, 3.079, 12.8], [9.089, 8.224, 16.607], [9.595, 9.427, 18.444], [2.008, 0.498, 20.142], [5.08, 4.292, 17.341], [1.674, 3.916, 19.742], [3.786, 8.337, 20.576], [3.38, 6.14, 18.736], [2.921, 10.316, 14.129], [3.402, 2.115, 17.847], [2.833, 2.836, 22.033], [6.459, 1.049, 20.191], [10.224, 4.838, 15.554], [7.261, 4.38, 13.397], [1.764, 4.098, 21.438], [0.254, 4.728, 17.049], [8.237, 2.529, 15.424], [6.401, 1.249, 16.936], [4.023, 5.676, 15.286], [8.617, 0.053, 15.587], [4.829, 9.608, 20.217], [6.458, 4.785, 14.948], [2.06, 7.178, 18.63], [7.472, 3.007, 18.542], [2.754, 9.389, 22.741], [3.082, 9.781, 12.375], [2.803, 5.628, 14.043], [9.613, 2.05, 19.899], [0.412, 10.343, 17.807]]}, "structure_after_r2SCAN": {"cell_angstrom": [10.5, 10.5, 32.0], "elements": "O O O Si O O O Si Si Si O O O O Si O O O O O O O O O O Si Si O O O Si Si O Si O O Si O O O Si Si Si O Si O O Si O O O O O O O O Si O Si O O Si Si O Si O Si Si O Si O O O Hf O O Hf O O Hf O O O Hf O O Hf Hf Hf O O Hf Hf O O O Hf Hf O O O O O O O Hf O Hf Hf Hf O O O O O O O Hf O O Hf O O Hf O Hf O O O Hf Hf O Hf O O O O O O O O Hf Hf O V O V O V V O O O O O O O O O V O O O O O V O O O O V V V O O O O V O V O O O V O O", "tags": "100111011010110110000010100110101110001000001010011100100010110000110111221221111112122221112211212222122111121212221111221121111111212112222121111111111111111111111111111111111111111111", "positions_angstrom": [[6.806, 0.694, 14.462], [8.244, 7.063, 5.252], [1.873, 1.411, 7.071], [3.925, 5.708, 10.945], [9.928, 8.198, 13.877], [2.592, 6.211, 10.164], [1.326, 9.439, 7.34], [6.884, 6.451, 10.845], [0.077, 3.045, 9.494], [7.905, 9.722, 8.547], [4.704, 2.984, 15.238], [9.821, 8.393, 6.53], [7.703, 7.824, 11.111], [2.46, 4.064, 14.103], [4.308, 3.884, 6.46], [0.962, 0.233, 11.595], [4.022, 4.121, 10.589], [9.495, 9.501, 8.877], [7.973, 9.884, 5.336], [5.726, 4.216, 5.737], [7.394, 2.097, 5.604], [3.8, 10.243, 7.565], [9.819, 1.55, 13.249], [7.485, 3.846, 7.653], [7.412, 5.803, 9.473], [7.238, 3.66, 6.041], [0.405, 1.994, 6.82], [10.078, 2.196, 10.78], [7.187, 5.553, 12.155], [1.698, 5.361, 7.807], [7.525, 9.426, 11.303], [2.68, 9.256, 8.188], [1.721, 3.362, 9.455], [2.036, 9.549, 11.376], [8.857, 10.3, 11.616], [7.784, 0.582, 7.666], [1.443, 4.853, 6.276], [3.001, 4.612, 5.766], [3.701, 5.891, 12.535], [8.394, 4.509, 5.262], [8.338, 4.94, 8.511], [3.43, 1.327, 7.461], [1.965, 6.646, 8.746], [0.536, 7.417, 8.803], [7.73, 1.065, 15.736], [4.382, 4.26, 8.064], [9.561, 4.314, 9.428], [0.031, 8.687, 7.933], [7.431, 8.528, 7.509], [2.416, 9.524, 9.798], [1.662, 9.342, 14.359], [6.414, 9.627, 12.438], [0.649, 3.451, 6.184], [0.347, 5.81, 5.473], [6.998, 9.907, 9.847], [4.195, 2.248, 6.373], [9.213, 5.822, 5.788], [9.158, 5.789, 7.415], [5.359, 4.369, 15.718], [9.852, 1.128, 5.94], [1.306, 8.191, 11.97], [10.029, 0.917, 11.756], [8.248, 0.815, 6.113], [3.086, 7.684, 8.127], [8.273, 8.459, 6.093], [10.147, 2.132, 8.216], [1.027, 8.071, 13.573], [3.41, 3.448, 9.251], [3.798, 1.894, 8.933], [6.289, 9.727, 14.039], [3.002, 0.282, 16.071], [5.267, 6.565, 10.639], [9.928, 0.726, 24.567], [6.004, 9.563, 25.268], [1.13, 1.55, 22.663], [4.73, 2.42, 26.466], [6.203, 5.883, 24.955], [3.095, 1.358, 13.842], [9.595, 7.471, 18.934], [2.917, 0.473, 22.138], [10.442, 9.359, 20.318], [10.262, 7.608, 24.011], [4.994, 10.354, 18.814], [3.624, 7.446, 26.212], [7.327, 4.335, 21.839], [1.836, 4.096, 24.772], [6.097, 2.35, 24.925], [8.558, 0.683, 26.103], [1.166, 6.092, 24.755], [9.579, 4.322, 20.394], [5.764, 6.332, 22.554], [7.05, 0.404, 22.306], [3.384, 4.099, 26.075], [4.184, 9.401, 26.66], [9.748, 3.614, 24.27], [0.844, 4.304, 22.228], [0.765, 2.294, 25.032], [2.854, 0.019, 18.212], [6.803, 7.832, 25.757], [7.652, 5.671, 26.453], [4.59, 4.003, 24.43], [7.118, 4.069, 24.548], [5.244, 3.2, 19.97], [9.518, 9.204, 26.066], [1.929, 8.041, 25.302], [10.945, 7.764, 21.726], [1.62, 7.142, 20.247], [2.928, 2.309, 15.748], [9.105, 3.74, 22.304], [8.779, 7.305, 25.627], [9.332, 4.153, 13.507], [9.926, 2.353, 26.585], [8.722, 1.826, 22.276], [2.253, 2.429, 26.637], [2.354, 5.855, 26.516], [1.908, 0.437, 25.097], [9.668, 5.009, 18.146], [7.408, 7.552, 22.232], [6.054, 2.185, 22.827], [7.962, 6.6, 23.929], [11.015, 9.533, 24.504], [4.657, 7.473, 24.554], [0.877, 2.273, 15.174], [3.852, 3.901, 18.554], [6.941, -0.26, 26.843], [5.409, 3.875, 21.986], [6.48, 9.034, 23.256], [3.601, 5.106, 21.787], [10.814, 2.937, 17.731], [3.862, 7.339, 22.558], [10.174, 0.518, 21.61], [8.745, 10.163, 18.407], [8.69, 3.997, 25.95], [6.8, 8.683, 20.554], [7.221, 0.622, 24.539], [1.917, 6.785, 22.911], [0.942, 9.575, 22.552], [7.451, 2.436, 26.433], [10.082, 5.729, 25.963], [4.607, 0.624, 24.589], [4.809, 5.711, 26.474], [6.308, 1.694, 18.865], [3.483, 0.82, 26.236], [5.026, 0.027, 21.543], [9.642, 3.092, 19.035], [9.218, 6.751, 21.416], [8.994, 6.007, 19.564], [3.075, 8.484, 18.134], [8.946, 8.779, 15.231], [9.952, 2.775, 14.473], [7.413, 6.03, 19.494], [4.766, 9.485, 14.497], [2.436, 4.064, 16.933], [7.24, 8.597, 14.783], [1.383, 6.326, 17.594], [8.745, 9.673, 22.296], [1.663, 6.712, 14.199], [6.994, 2.973, 12.794], [9.426, 8.093, 16.596], [10.01, 9.235, 18.577], [2.536, 0.264, 20.247], [5.431, 4.276, 17.326], [2.228, 3.727, 19.926], [4.252, 8.096, 20.653], [3.712, 5.9, 18.887], [3.193, 10.246, 14.172], [3.587, 1.98, 17.844], [3.469, 2.562, 22.109], [7.129, 0.846, 20.337], [10.576, 4.652, 15.644], [7.552, 4.328, 13.36], [2.363, 3.874, 21.604], [0.67, 4.638, 17.134], [8.586, 2.449, 15.5], [6.817, 1.121, 17.02], [4.326, 5.612, 15.239], [8.969, -0.038, 15.62], [5.287, 9.388, 20.271], [6.746, 4.691, 14.906], [2.469, 7.019, 18.727], [8.048, 2.8, 18.633], [3.371, 9.176, 22.898], [3.28, 9.77, 12.38], [3.012, 5.569, 14.092], [10.158, 1.793, 20.002], [0.893, 10.06, 17.915]]}, "notes_on_the_results": {"note": "This is one small cell. Its step scatters from cell to cell by 0.6 to 1.2 V, depending on the layer, so only the mean of many is a prediction. A state's shares are as the DFT code divides it among the atoms, and another division would give other shares. In 27 of the 111 cells in the mean, cutting 3 bonds or fewer would part the two films. The other 84 have a mean shift of −0.61 ± 0.08 V."}, "run_times": ["melt and quench of 2 cells with the learned potential PET-MAD, 64 runs (186 atoms): 2,496 to 8,073 s each on 4 vCPUs (AMD EPYC, Intel Xeon).", "r²SCAN relaxation, 127 runs (186 atoms): 136 to 1,476 s each on 16 vCPUs (AMD EPYC, Intel Xeon).", "HSE06 single point, 4 runs (186 atoms): 783 to 1,793 s each on 16 vCPUs (AMD EPYC, Intel Xeon)."]}